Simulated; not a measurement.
{"formula": "Co2HfAl", "space_group": "Fm-3m", "property": "shifts of the vibrations at Γ with pressure", "method": {"name": "harmonic modes at Γ, from force constants by displacements in r²SCAN, in cells with 2% less and more volume, with the shape and atoms relaxed, in the same magnetic order", "program": "The DFT code, with our own scripts for the modes and their slopes", "known_error": "In our only test on a metal, Sb, the slope was nearly twice the measured one, while in 14 insulators without moments, half of 62 measured slopes, all under 10 cm⁻¹ per GPa, were met within 0.4."}, "notes": ["A Grüneisen parameter is −d ln ν/d ln V, and a slope is that times the frequency over the bulk modulus, both at zero pressure and 0 K.", "In our tests on 20 non-magnetic metals in r²SCAN, 1.5 times the k-points along each axis changed the highest line's Grüneisen parameter by 3% or less in 18, and by 10 and 14% in the other two.", "The magnetic order lowers the symmetry, and so splits some lines. Their means are given.", "In our tests, two codes' Grüneisen parameters differed by up to 0.15 for lines above 170 cm⁻¹, and mostly by up to 0.4 for those from 90 to 150, and none under 90 was compared.", "The k-points can move a metal's low modes far: in our tests a denser mesh raised one by half in one metal, and made a large imaginary one real in another.", "The values leave out spin–orbit coupling.", "The remaining notes are on the crystal's structure and ground state.", "r²SCAN can give a metal moments that are too large, or that the real one lacks, and can choose the wrong order."], "caution": "Some of these results are doubtful; see the notes after them.", "values": {"highest_mode_slope_cm-1_per_GPa": 3.2, "highest_mode_gruneisen_parameter": 1.72, "least_gruneisen_parameter_of_modes_from_50_cm-1": 1.46, "modes": [{"frequency_cm-1": 217, "symmetry": "T1u", "allowed_in": "infrared", "gruneisen_parameter": 1.46, "slope_cm-1_per_GPa": 2.0, "kinetic_energy_and_motion": "Co 56%, Hf 42%"}, {"frequency_cm-1": 223, "symmetry": "T2g", "allowed_in": "Raman", "gruneisen_parameter": 1.67, "slope_cm-1_per_GPa": 2.3, "kinetic_energy_and_motion": "Co 100%"}, {"frequency_cm-1": 303, "symmetry": "T1u", "allowed_in": "infrared", "gruneisen_parameter": 1.72, "slope_cm-1_per_GPa": 3.2, "kinetic_energy_and_motion": "Al 91%"}], "bulk_modulus_GPa": 162}, "structure": {"cell": {"a": 6.029}, "sites": [["Co", "8c", 0.25, 0.25, 0.25], ["Hf", "4a", 0, 0, 0], ["Al", "4b", 0.5, 0.5, 0.5]], "relaxed_in": "r²SCAN", "starting_structure": "a calculated one from the Materials Project"}, "ground_state": {"method": "r²SCAN", "program": "dft", "energy_above_hull_meV_per_atom": 0, "magnetic_order": "antiferromagnetic"}, "notes_on_the_results": {"notes": ["If it's really a metal, free electrons largely hide the infrared lines.", "A separate calculation of its harmonic spectrum, by frozen waves, found no imaginary mode at its own wavevectors.", "The remaining notes are on the crystal's structure and ground state.", "In its magnetic order, a distortion strains the crystal by up to 2.1%, which is averaged out in the structure that is given."]}, "run_times": {"this_property": ["r²SCAN relaxation in a fixed cell, 5 runs (8 atoms, 768 k-points, spin-polarised, 1 step): 13 to 16 s each on 16 vCPUs, summing to 71 s.", "r²SCAN finite-difference Γ-point phonons with their ground state, 3 runs (8 atoms, 768 k-points, spin-polarised): 5.2 to 6.7 min each on 16 vCPUs (AMD EPYC), summing to 18 min.", "Together these used 5.0 vCPU-hours."]}}